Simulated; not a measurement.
{"formula": "NaNbO2F2", "space_group": "P2_1/c", "property": "electronic permittivity and Born charges", "method": {"name": "HSE06 perturbation theory, with the ions held, on the structure from r²SCAN", "program": "dft", "known_error": "In our tests of HSE06 on 19 crystals without moments, the electronic permittivity was typically 2% from the measured one, and at worst 35% too low."}, "notes": ["The indices and the reflectance, at normal incidence, hold well below the gap and above the vibrations, and the polarisability is by Clausius and Mossotti's relation. A single permittivity is a mean over directions, and the single index and the reflectance follow from the mean electronic permittivity. The principal indices are listed lowest first, and the birefringence is their spread.", "Tensors have x along a and y in the plane of a and b, and a Born tensor is that of the atom at its site's listed position, with a row for each direction of the field. An element's sites are numbered in the structure's order.", "The structure's stability wasn't tested in HSE06.", "The remaining notes are on the crystal's structure and ground state.", "In a wide-gap oxide of Ti, V, Nb, Ta, Mo or W, the gap in r²SCAN is typically 0 to 15% below the measured edge of absorption, by our tests."], "caution": "Some of these results are doubtful; see the notes after them.", "values": {"electronic_permittivity": 3.05, "refractive_index": 1.75, "principal_refractive_indices": [1.6, 1.773, 1.859], "birefringence": 0.259, "reflectance_below_the_gap": 0.074, "electronic_polarisability_Å3_per_formula_unit": 7.72, "electronic_permittivity_tensor": [[2.56, 0, -0.02], [0, 3.14, 0], [-0.02, 0, 3.46]], "born_charges_e": [{"site": "Na", "mean": 1.19, "tensor": [[1.31, 0.06, 0.03], [-0.05, 1.18, 0.05], [0.11, -0.08, 1.08]]}, {"site": "Nb", "mean": 6.19, "tensor": [[4.6, -0.31, -0.03], [0.84, 6.55, -0.66], [-0.02, 0.84, 7.42]]}, {"site": "O1", "mean": -2.44, "tensor": [[-0.93, -0.11, 0.55], [-0.09, -1.18, -0.12], [0.64, -0.19, -5.21]]}, {"site": "O2", "mean": -2.41, "tensor": [[-1.85, -1.22, -0.4], [-2.37, -3.96, -1.2], [-0.47, -0.91, -1.44]]}, {"site": "F1", "mean": -1.29, "tensor": [[-1.94, -0.47, -0.01], [-0.51, -1.07, 0.07], [-0.09, -0.05, -0.87]]}, {"site": "F2", "mean": -1.24, "tensor": [[-1.2, 0.61, -0.14], [0.54, -1.53, 0.25], [-0.17, 0.24, -0.99]]}]}, "structure": {"cell": {"a": 7.939, "b": 5.383, "c": 7.599, "beta": 101.64}, "sites": [["Na", "4e", 0.1444, 0.2239, 0.3748], ["Nb", "4e", 0.3447, 0.7309, 0.1789], ["O", "4e", 0.3224, 0.648, 0.9435], ["O", "4e", 0.4549, 0.0671, 0.7906], ["F", "4e", 0.1198, 0.5576, 0.1886], ["F", "4e", 0.1903, 0.0267, 0.1176]], "relaxed_in": "r²SCAN", "starting_structure": "a calculated one from the Materials Project"}, "ground_state": {"method": "r²SCAN", "program": "dft", "energy_above_hull_meV_per_atom": 0, "magnetic_order": "none"}, "notes_on_the_results": {"notes": ["Those differ slightly, which adds to the error of any difference between the runs, and can by itself fail a check.", "The field's k-mesh was a little too coarse. So HSE06's response is corrected by two thirds of the change that r²SCAN shows from that mesh to a converged one, since HSE06's electronic permittivity changed by about that share in our tests. Uncorrected, the mean electronic permittivity is 3.03."]}, "run_times": {"this_property": ["HSE06 single point (24 atoms, 8 k-points): 17 s on 16 vCPUs (AMD EPYC).", "HSE06 DFPT permittivity and Born charges with their ground state (24 atoms, 8 k-points): 10 min on 16 vCPUs (AMD EPYC).", "r²SCAN DFPT permittivity and Born charges with their ground state (24 atoms, 8 k-points): 48 s on 16 vCPUs (AMD EPYC).", "r²SCAN DFPT permittivity and Born charges with their ground state (24 atoms, 32 k-points, further k-points of its own for the field's response): 20 s on 16 vCPUs (AMD EPYC).", "Together these used 3.0 vCPU-hours."]}}